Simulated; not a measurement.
{"step": "Si3H8* → SiH3SiH2* + SiH3*", "covered_by": "PF3*, 3 in the cell, or 2.6 a nm²", "face": "NiSi(111)", "about": "Part of a network of reactions for the thermal atomic layer deposition of NiSi on itself. The slab was cut from the crystal at rev-vdW-DF2's lattice (a = 5.156, b = 3.364, c = 5.600 Å), and is 8.2 Å thick, with its lowest 57% of atoms held and Ni and Si outermost. In rev-vdW-DF2 it had the lowest surface energy, by only 1 to 3%, of 39 endings of 9 low-index faces that aren't polar, each in its smallest cell, at chemical potentials midway between those of the film's equilibria with its two neighbouring solids. In rev-vdW-DF2's tests of this slab with Cl, CO and an adatom, a finer k-mesh than the energies' moved an energy of adsorption by up to 0.01 eV (0.8%), a wider cell (where the site was the same) by 0.009 eV (0.7%), and more held layers by 0.03 eV (2.3%), where the percentages are of those energies' mean size.", "method": "Plane-wave PAW DFT in our DFT code. rev-vdW-DF2 made the structures and vibrations, from starts that learned potentials proposed, and r²SCAN+rVV10, optB88-vdW and RPBE are single points on those structures. optB88-vdW is close kin to rev-vdW-DF2, so their agreement shows little. RPBE has no dispersion, so it binds large fragments too weakly, to the slab and to each other. A star marks what is adsorbed. Energies are electronic, with no zero-point energy unless they say so. PET-MAD ran with D3 dispersion. The slab is Ni42Si48, with its lowest 51 atoms held, in a cell of 1.16 nm² by 27.5 Å, with a dipole correction. Its k-mesh is 2×2 shifted for structures and 3×3 shifted for energies, which are extrapolated from a Gaussian smearing of 0.2 eV. Each energy had a search for lower electronic states. rev-vdW-DF2's also tested for a magnet, and the other methods have spin only where it found one. In a bond or a structure the slab's atoms are marked (s) and the layer's (l), and z is from the slab's highest atom under the layer alone. Atoms count as bonded within 1.22 times the sum of their covalent radii plus 0.1 Å, and hollows of different stacking aren't told apart. Wavenumbers are with the slab held still, so by the reduced mass the stretch of a bond to one of its atoms is too low, by up to about half where that atom is much the lighter. The layer is held still too, so the stretch of a heavy atom's bond to one of its light atoms can be several times too low. The layer's copies are spectators, and whatever the equation names is added to them. Every structure has that same count, which stay whole on the slab but are arranged anew, and its energy is taken against the layer alone, as its own search arranged it, which needn't be the lowest way. What is added can squeeze the spectators into the rest of a small cell, which can cost more than on a wide face at this coverage. Only a metal atom that is added, bare or in a complex, may bond to spectators, and not if one of its ligands is their like. Any other bond to one counts as another species, and so as another step. Whether such a layer would form, or last at a process's temperature, isn't tested here. Each reactant and product is at its lowest found, in a cell of its own with the whole layer. But Si3H8* was sought by landing the free molecule, so a lower form may lie behind a barrier. A path may pass through such a form, and the values still count from the given one.", "the_layer_alone_in_rev-vdW-DF2": {"copies_by_their_bonds": {"P to 1 Ni": 3}}, "search": "The learned potential PET-MAD began 18 scans and 40 guesses with the bonds half made, tried tops in 80 further arrangements of the spectators, and refined the lowest. DFT tried 2 of its lowest paths, and a lower one may exist. Moves between sites, of the spectators too, are taken to be faster than the step.", "known_errors": ["Against 15 barriers of small molecules on Ru, Rh, Ir and NiAl, derived from measurements (three are those of functionals that match molecular beams, one of them RPBE), the mean absolute error was 0.41 eV (46% of the mean size) in rev-vdW-DF2, 0.50 (55%) in r²SCAN+rVV10, 0.35 (39%) in optB88-vdW and 0.16 (18%) in RPBE. On average rev-vdW-DF2 put the 7 from the gas 0.56 eV (77%) too low, the 5 splittings on the surface 0.29 eV (31%) too low and the 3 recombinations 0.28 eV (22%) too high. In rev-vdW-DF2, 29 differences between them of over 0.2 eV (0.87 on average) were 58% off, and 86% had the right sign. So rev-vdW-DF2 missed our pass mark (0.2 eV and 25%, with differences under 50% off and 85% right in sign). RPBE met it. Trends between faces are barely tested. No measured case had a halogen, a precursor or a large ligand, or was on Mo or a silicide.", "That check is of clean faces. Among spectators only two values were checked, water's binding among O on Ru and CO's barrier to burning among O on Rh (with 0.44 of a layer, against the measured 0.5), and the mean absolute error was 0.18 eV (20% of the mean size) in rev-vdW-DF2, 0.33 (37%) in r²SCAN+rVV10, 0.18 (21%) in optB88-vdW and 0.27 (30%) in RPBE. These are too few for a pass.", "A lower arrangement may exist. A fragment that is no step's reactant has seldom had such a start.", "Of 161 random states and tops on covered faces, a search twice as long from another seed found one lower by over 0.1 eV for 29 (18%), by 1.12 eV at most, and only a higher one for 25. It found one for 1 of the 2 that had none.", "In 14 random cases with no spin in the narrower cells, VASP's r²SCAN+rVV10 gave the saddles' heights over their two ends within 0.008 eV of this program's on average (1.0% of their mean size), and 0.04 eV at worst."], "outcome": "The top is a saddle that was converged on DFT's forces, with a negative curvature along its mode. DFT relaxations from its two sides gave the structures before and after it. Those could stop at 0.05 eV/Å, so either may be a shelf and no true minimum.", "top_above_the_reactants_eV": {"covered": {"rev-vdW-DF2": 1.03, "r²SCAN+rVV10": 0.97, "optB88-vdW": 1.31, "RPBE": 1.6, "range": "0.63 eV, 51% of their mean size (0.34 eV without RPBE)"}, "clean": {"rev-vdW-DF2": 0.53, "r²SCAN+rVV10": 0.39, "optB88-vdW": 0.81, "RPBE": 0.87}}, "top_above_the_free_molecule_eV": {"covered": {"rev-vdW-DF2": 0.54, "r²SCAN+rVV10": 0.4, "optB88-vdW": 0.66, "RPBE": 2.24, "range": "1.84 eV, 192% of their mean size (0.26 eV without RPBE)", "signs": "agree"}, "clean": {"rev-vdW-DF2": -0.07, "r²SCAN+rVV10": -0.25, "optB88-vdW": 0.14, "RPBE": 1.15}}, "top_above_the_products_eV": {"covered": {"rev-vdW-DF2": 2.38, "r²SCAN+rVV10": 2.53, "optB88-vdW": 2.62, "RPBE": 2.58, "range": "0.24 eV, 9% of their mean size (0.24 eV without RPBE)"}, "clean": {"rev-vdW-DF2": 1.95, "r²SCAN+rVV10": 1.98, "optB88-vdW": 2.23, "RPBE": 2.26}}, "reaction_energy_eV": {"covered": {"rev-vdW-DF2": -1.35, "r²SCAN+rVV10": -1.57, "optB88-vdW": -1.31, "RPBE": -0.98, "range": "0.59 eV, 45% of their mean size (0.26 eV without RPBE)", "signs": "agree"}, "clean": {"rev-vdW-DF2": -1.43, "r²SCAN+rVV10": -1.6, "optB88-vdW": -1.42, "RPBE": -1.39}}, "rise_of_the_top_from_the_clean_face_eV": {"rev-vdW-DF2": 0.61, "r²SCAN+rVV10": 0.65, "optB88-vdW": 0.52, "RPBE": 1.09, "range": "0.57 eV, 79% of their mean size (0.13 eV without RPBE)", "signs": "agree"}, "rates": {"about": "By transition-state theory, at kT/h over the highest in free energy of the top and the two sides, with no tunnelling, diffusion or count of equivalent paths. Where two fragments meet, a constant is per site, and is to be multiplied by both coverages. The adsorbate's atoms vibrate harmonically on a rigid slab, with imaginary modes and those under 50 cm⁻¹ raised to that, which understates the entropy of what is loosely bound. They leave out the layer's own vibrations and the entropy of its arrangements.", "°C": [200, 300, 400], "forward": {"rev-vdW-DF2_zero_point_change_to_the_top_eV": -0.09, "rev-vdW-DF2_prefactor_over_the_top_at_300_°C_per_s": "1.8e+11", "log10_rate_constant_per_s": {"rev-vdW-DF2": [1.2, 3.0, 4.2], "r²SCAN+rVV10": [1.9, 3.5, 4.7], "optB88-vdW": [-1.7, 0.5, 2.1], "RPBE": [-4.9, -2.1, -0.1], "range": [6.8, 5.6, 4.8], "range_without_RPBE": [3.6, 3.0, 2.6]}}, "backward": {"rev-vdW-DF2_zero_point_change_to_the_top_eV": -0.11, "rev-vdW-DF2_prefactor_over_the_top_at_300_°C_per_s": "6.6e+11", "log10_rate_constant_per_s": {"rev-vdW-DF2": [-12.3, -8.1, -5.1], "r²SCAN+rVV10": [-13.9, -9.4, -6.3], "optB88-vdW": [-14.9, -10.2, -7.0], "RPBE": [-14.5, -9.9, -6.6], "range": [2.6, 2.1, 1.9], "range_without_RPBE": [2.6, 2.1, 1.9]}}, "from_the_gas": {"about": "Of an ideal gas that is trapped at every collision, and then either leaves or takes this step, on 15 sites a nm². It assumes a free way to where the path begins, which may be a ready hole in the layer, so the real chance may be orders of magnitude lower.", "collisions_per_site_and_s_at_10_Pa": [8400.0, 7600.0, 7000.0], "log10_chance_per_collision_if_the_way_in_is_free": {"rev-vdW-DF2": [-11.7, -10.7, -10.0], "r²SCAN+rVV10": [-10.3, -9.5, -8.9], "optB88-vdW": [-13.0, -11.8, -10.9], "RPBE": [-29.8, -25.6, -22.7], "range": [19.5, 16.1, 13.8], "range_without_RPBE": [2.7, 2.3, 2.0]}}}, "in_rev-vdW-DF2": {"apart": {"Si3H8*": "no bond to the slab", "SiH3SiH2*": "Si to 1 Si", "SiH3*": "Si to 1 Si"}, "along_the_path": {"before": {"eV_against_the_top_on_the_structures_mesh": -0.66, "parting_Si5–Si8_Å": 2.35, "bonded": "Si to 2 Ni and 1 Si; H to 1 Ni (×2)"}, "top": {"eV_against_the_top_on_the_structures_mesh": 0.0, "parting_Si5–Si8_Å": 2.73, "bonded": "H to 1 Si; Si to 1 Si; Si to 2 Ni and 2 Si; H to 1 Ni (×2)"}, "after": {"eV_against_the_top_on_the_structures_mesh": -0.99, "parting_Si5–Si8_Å": 3.36, "bonded": "Si to 1 Si; Si to 2 Ni and 1 Si; H to 1 Ni"}}, "at_the_top": {"bonds_to_the_slab_Å": {"H3–Si(s)": [1.9], "Si5–Si(s)": [2.47], "Si8–Ni(s)": [2.34, 2.39], "Si8–Si(s)": [2.76, 2.81], "H9–Ni(s)": [1.62], "H11–Ni(s)": [1.64]}, "own_bonds_Å": {"Si1–H2": 1.49, "Si1–H3": 1.58, "Si1–H4": 1.49, "Si1–Si5": 2.33, "Si5–H6": 1.5, "Si5–H7": 1.51, "Si5–Si8": 2.73, "Si8–H9": 1.64, "Si8–H10": 1.5, "Si8–H11": 1.64}, "bader_charge_e": 0.01, "bader_charges_e": {"Si1": 1.66, "Si5": 1.42, "Si8": 1.53}, "work_function_eV": {"the_layer_alone": 5.04, "with_it": 4.82}, "wavenumbers_cm-1": "61i 84 110 116 145 156 211 242 288 382 410 420 453 475 484 500 565 669 691 832 844 885 892 1094 1172 1415 1473 1622 1984 2078 2134 2159 2191", "to_the_nearest_spectators_Å": ["H4–F(l) 2.47", "Si5–F(l) 3.21", "Si8–P(l) 3.84"], "structure_Å": "Si1 0.00 0.00 2.86; H2 0.85 -0.57 3.94; H3 0.39 -0.86 1.59; H4 -1.44 -0.32 3.08; Si5 0.47 2.20 2.22; H6 1.04 2.98 3.37; H7 -0.93 2.75 2.03; Si8 3.08 1.58 1.71; H9 2.52 0.13 1.19; H10 4.14 1.14 2.67; H11 3.41 3.18 1.49; Si(s) 1.20 -1.10 -0.11; Si(s) 1.18 2.32 -0.14; Ni(s) 2.90 0.41 -0.36; Si(s) 5.15 1.23 -0.15; Ni(s) 3.51 2.96 -0.13; F(l) -3.37 -1.84 2.82; F(l) -0.34 5.26 2.69; P(l) 6.91 1.84 1.89"}}, "notes": ["In RPBE the reactant lies above the free molecule at this structure, so barriers and rates from that state mean little there."], "doubts": ["Some of these results are doubtful; see the notes after them."], "notes_on_the_results": {"doubts": ["In rev-vdW-DF2 1 of 6 starts of Si3H8* didn't stay as they were. The lowest of those became SiH3SiHSiH3* + H*, 0.09 eV above the given state, which may be short-lived.", "In rev-vdW-DF2 3 of 5 starts of Si3H8* on the clean face didn't stay as they were. The lowest of those became SiH3SiH2SiH2* + H*, 0.87 eV below the given state, which may be short-lived."]}, "run_times": ["a search for a fragment's layers with the learned potential PET-MAD (126 atoms): 3,081 s on 16 vCPUs (AMD EPYC).", "anneals by molecular dynamics, and relaxations with a learned potential, and not DFT (102 atoms): 28 s on one shared H100.", "relaxations with a learned potential, and not DFT (102 atoms): 2 s on one shared H100.", "rev-vdW-DF2 relaxation of a slab in our DFT code, 5 runs (102 atoms): 90 to 244 s each on 16 vCPUs (AMD EPYC).", "rev-vdW-DF2 single point on a slab in our DFT code, with a search for lower electronic states, 4 runs (102 to 113 atoms): 22 to 1,023 s each on 16 vCPUs (AMD EPYC, Intel Xeon).", "a search for a fragment's poses with the learned potential PET-MAD (101 atoms): 1,032 s on 16 vCPUs (AMD EPYC).", "a search for a step's saddles with the learned potential PET-MAD, 2 runs (101 to 113 atoms): 3,567 to 4,690 s each on 16 vCPUs (AMD EPYC).", "a search for a fragment's poses among spectators with the learned potential PET-MAD (113 atoms): 1,208 s on 16 vCPUs (AMD EPYC).", "rev-vdW-DF2 search for a saddle and its ends in our DFT code, with the learned potential PET-MAD choosing the steps (113 atoms): 1,551 s on 16 vCPUs (AMD EPYC).", "r²SCAN+rVV10 single point on a slab in our DFT code, with a search for lower electronic states, 2 runs (102 to 113 atoms): 176 to 429 s each on 16 vCPUs (AMD EPYC, Intel Xeon).", "optB88-vdW single point on a slab in our DFT code, with a search for lower electronic states, 2 runs (102 to 113 atoms): 84 to 190 s each on 16 vCPUs (Intel Xeon).", "RPBE single point on a slab in our DFT code, with a search for lower electronic states, 2 runs (102 to 113 atoms): 80 to 149 s each on 16 vCPUs (Intel Xeon).", "rev-vdW-DF2 force constants of an adsorbate by finite differences in our DFT code, 2 runs (113 atoms): 506 to 565 s each on 16 vCPUs (AMD EPYC)."]}